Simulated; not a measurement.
{"formula": "TaRuSb", "space_group": "F-43m", "property": "doping limits", "method": {"name": "r²SCAN supercells of the charged native defects, at one k-point, corrected for their size, and set against HSE06's band edges", "program": "VASP 6.6.1, with our DFT code for the band edges and the permittivity, and pydefect 0.10.1 for the correction", "known_error": "Where two crystals' limits differed by 0.75 eV or more, the one with the lower value had reached the higher measured carrier density in 26 of 26 p-type pairs, mostly against three oxides, and 36 of 47 n-type ones, and in wide gaps the limits can be too hopeful by 0.7 eV or more."}, "notes": ["A limit is the Fermi level at which the first of these native defects costs nothing, and says nothing of whether a dopant dissolves or is shallow."], "caution": "The crystal's structure or ground state is in some doubt; see the notes after the results.", "values": {"host_band_gap_eV": 1.29, "p_type_limit_above_valence_band_eV": -0.02, "n_type_limit_below_conduction_band_eV": -0.17, "growth_for_these_limits": "the best for each doping"}, "structure": {"cell": {"a": 6.153}, "sites": [["Ta", "4a", 0, 0, 0], ["Ru", "4c", 0.25, 0.25, 0.25], ["Sb", "4b", 0.5, 0.5, 0.5]], "relaxed_in": "r²SCAN", "starting_structure": "a calculated one from the Materials Project"}, "ground_state": {"method": "r²SCAN", "program": "our DFT code", "energy_above_hull_meV_per_atom": 0, "magnetic_order": "none"}, "notes_on_the_results": {"notes": ["The limits are from vacancies of Ta, Ru and Sb; interstitial Ta, Ru and Sb; the antisites Ta on Ru, Ta on Sb, Ru on Ta, Ru on Sb, Sb on Ta and Sb on Ru. Net charges are in brackets, with any spin. The elements' usual charges are no guide here, so each is taken with its electrons paired at growing charges of both signs, up to one that is too great for it, and beyond 4 only as far as its ions' full charges lead. Unpaired electrons are tried where one of those states has a level for them. A listed state needn't be the defect's stable one anywhere in the gap, and at a high charge may include carriers that the host traps beside it. A defect that rebuilds its bonds in a way that wasn't calculated may cost less, which would make a limit too hopeful. The supercell has 48 atoms, and its images lie 10.7 Å apart. There, at one mean-value k-point, away from Γ, VASP relaxed 163 defect structures with PBEsol, and then, with r²SCAN, each defect's best at each charge that it held. A relaxation stops, often at its first step in the second functional, once it is predicted to gain under 4 meV more in the first or 8 meV in the second, and that gain is counted. One that runs out of steps may have up to 50 meV left. The size correction (after Kumagai and Oba) uses a static permittivity of 30.", "Aligned by the mean electrostatic potential, HSE06's valence-band top lies 0.28 eV below r²SCAN's, and its conduction-band bottom 0.16 eV above r²SCAN's, whose gap is 0.86 eV with the supercell's settings. These values leave out spin–orbit coupling, which narrows the ground state's gap by 0.03 eV. The chemical potentials are bounded by the crystal's competing phases, calculated in our DFT code with r²SCAN at 0 K. Any lower form of its own formula is ignored.", "p-type limit: −0.02 eV, counted from the valence-band top into the gap, and so inside the band. Only with the Fermi level there would interstitial Ta (5+) and interstitial Ru (2+) cost nothing. By HSE06's edges that is too near the edge to tell whether p-type doping is hindered. This is in the growth that favours p-type doping most, with chemical potentials, counted from the elements at 0 K, of −0.59 eV for Ta, −0.76 eV for Ru and −0.05 eV for Sb, in equilibrium with solid RuSb₂ from the Materials Project.", "In that growth, with the Fermi level at the valence-band top, the formation energies, in the order in which the donors would pin it, are 0.11 eV for interstitial Ta (5+), 0.04 eV for interstitial Ru (2+), 0.39 eV for interstitial Ta (4+, spin 1/2), 0.35 eV for interstitial Ru (3+, spin 1/2), 0.77 eV for interstitial Ru (4+), 0.82 eV for interstitial Ta (3+, spin 1), 2.44 eV for Sb on Ta (4+), 1.89 eV for Sb on Ta (3+, spin 1/2), 1.31 eV for the Ru vacancy (2+), 1.36 eV for interstitial Ta (2+, spin 3/2), 2.88 eV for interstitial Sb (4+, spin 1/2), 1.44 eV for Sb on Ta (2+), 1.46 eV for Ru on Ta (2+, spin 1/2), 4.63 eV for Ta on Sb (6+), 3.95 eV for Ta on Sb (5+, spin 1/2), 3.44 eV for Ta on Sb (4+), 2.62 eV for interstitial Sb (3+), 3.67 eV for Sb on Ru (4+, spin 1/2), 2.76 eV for Ru on Sb (3+), 2.94 eV for Ta on Sb (3+, spin 3/2), 1.13 eV for Sb on Ta (+, spin 1/2), 1.31 eV for Ru on Ta (+, spin 1), 2.72 eV for Ta on Sb (2+, spin 1), 4.30 eV for Sb on Ru (3+), 3.32 eV for Ru on Sb (2+, spin 1/2), 1.97 eV for the Ta vacancy (+), 3.95 eV for interstitial Sb (2+, spin 1/2), 2.47 eV for interstitial Ta (+, spin 1), 5.22 eV for Sb on Ru (2+, spin 1/2), 2.64 eV for Ta on Sb (+, spin 1/2), 3.86 eV for Ru on Sb (+, spin 1), 4.80 eV for the Sb vacancy (+), 5.31 eV for interstitial Sb (+) and 6.64 eV for Sb on Ru (+, spin 1). Where a defect costs more at a greater charge, by these energies it never takes that charge with the Fermi level in the gap. Interstitial Ta (5+) has 4 Ta at 2.78 Å, 4 Sb at 2.79 Å and 6 Ru at 3.04 Å.", "n-type limit: −0.17 eV, counted from the conduction-band bottom into the gap, and so inside the band. Only with the Fermi level there would the Ta vacancy (5−) cost nothing. By HSE06's edges that is too near the edge to tell whether n-type doping is hindered. This is in the growth that favours n-type doping most, with chemical potentials, counted from the elements at 0 K, of −0.10 eV for Ta, −0.94 eV for Ru and −0.35 eV for Sb, in equilibrium with solid Ta₃Ru from Alexandria and solid Ta₃Sb from the Materials Project. The limit depends on how stable solid Ta₃Ru really is, for which only a predicted structure was used.", "In that growth, with the Fermi level at the conduction-band bottom, the formation energies, in the order in which the acceptors would pin it, are 0.87 eV for the Ta vacancy (5−), 1.27 eV for the Ta vacancy (4−, spin 1/2), 1.68 eV for the Ta vacancy (3−, spin 1), 1.27 eV for Sb on Ta (2−), 2.96 eV for Ta on Sb (4−), 2.24 eV for Ta on Ru (3−), 2.59 eV for Ta on Sb (3−, spin 1/2), 2.60 eV for Ru on Ta (3−), 3.61 eV for Ru on Sb (4−, spin 3/2), 2.09 eV for the Ta vacancy (2−, spin 3/2), 4.43 eV for the Sb vacancy (4−, spin 1/2), 2.31 eV for Ta on Sb (2−, spin 1), 3.68 eV for Ru on Sb (3−, spin 1), 2.61 eV for Ta on Ru (2−, spin 1/2), 4.44 eV for the Sb vacancy (3−, spin 1), 3.10 eV for Ru on Ta (2−, spin 1/2), 1.63 eV for Sb on Ta (−, spin 1/2), 3.86 eV for Ru on Sb (2−, spin 1/2), 2.07 eV for Ta on Sb (−, spin 1/2), 4.58 eV for the Sb vacancy (2−, spin 3/2), 2.64 eV for the Ta vacancy (−, spin 1), 2.99 eV for Ru on Ta (−), 3.08 eV for Ta on Ru (−, spin 1), 3.68 eV for interstitial Ta (−), 4.04 eV for Ru on Sb (−), 4.87 eV for the Sb vacancy (−, spin 1), 7.46 eV for interstitial Sb (−) and 7.90 eV for Sb on Ru (−). Where a defect costs more at a greater charge, by these energies it never takes that charge with the Fermi level in the gap. Around the Ta vacancy (5−), its 4 nearest Ru (at first 2.66 Å away) move about 0.25 Å outwards, and its 6 nearest Sb (at first 3.08 Å away) move about 0.1 Å inwards.", "The Ta vacancy (3+), the Ta vacancy (2+), the Ru vacancy (4+), the Ru vacancy (3+), the Sb vacancy (3+), the Sb vacancy (2+), Ta on Ru (+), Ta on Sb (8+), Ta on Sb (7+), Ru on Ta (3+), Ru on Sb (5+) and Ru on Sb (4+) are left out, since each doesn't hold that charge here, and takes electrons from the valence band or from distant atoms. The Ru vacancy (+), the Ru vacancy (2−), the Ru vacancy (−), interstitial Ta (3−), interstitial Ta (2−), interstitial Ru (2−), interstitial Ru (−), interstitial Sb (3−), interstitial Sb (2−), Sb on Ta (4−), Sb on Ta (3−), Sb on Ru (3−) and Sb on Ru (2−) are left out, since each doesn't hold that charge here, and gives electrons to the conduction band or to distant atoms. Whether a defect holds a charge was tested only in PBEsol or r²SCAN, so a state that is left out might be held with the Fermi level between r²SCAN's band edge and HSE06's. Both limits lie beyond r²SCAN's own band edges, so such a state could pin the Fermi level sooner. A hole or an electron in a wide orbital that is made of a band's own states is taken to move with that band's edge from r²SCAN to HSE06. The formation energies above include that change, which is 0.16 eV for interstitial Ta (+, spin 1), 0.57 eV for interstitial Ru (4+), 0.28 eV for interstitial Ru (3+, spin 1/2), 0.31 eV for interstitial Sb (+), 0.16 eV for interstitial Sb (2+, spin 1/2), 0.28 eV for interstitial Sb (4+, spin 1/2), 0.57 eV for Ta on Sb (2+, spin 1), 1.13 eV for Ta on Sb (4+), 1.70 eV for Ta on Sb (6+), 0.85 eV for Ta on Sb (3+, spin 3/2), 0.28 eV for Ta on Sb (+, spin 1/2), 1.41 eV for Ta on Sb (5+, spin 1/2), 0.28 eV for Ru on Ta (2+, spin 1/2), 0.57 eV for Sb on Ta (2+), 1.13 eV for Sb on Ta (4+), 0.85 eV for Sb on Ta (3+, spin 1/2), 0.28 eV for Sb on Ta (+, spin 1/2), 0.31 eV for Sb on Ru (+, spin 1), 0.94 eV for interstitial Ta (−), 0.31 eV for interstitial Sb (−), 0.31 eV for Ta on Sb (2−, spin 1), 0.62 eV for Ta on Sb (4−), 0.16 eV for Ta on Sb (−, spin 1/2), 0.47 eV for Ta on Sb (3−, spin 1/2), 0.31 eV for Ru on Ta (−), 0.16 eV for Sb on Ta (−, spin 1/2) and 0.31 eV for Sb on Ru (−).", "The remaining notes are on the crystal's structure and ground state.", "Without spin–orbit coupling, a narrow gap in r²SCAN of a compound of Sb, Te, Hg or Tl can be too wide as well as too narrow."]}, "run_times": {"this_property": ["Our DFT code, r²SCAN single point (3 atoms, 6×6×6 k-mesh): 5 s on 4 vCPUs (AMD EPYC).", "Our DFT code, HSE06 single point with band energies (3 atoms, 6×6×6 k-mesh, bands at 3 k-points): 19 s on 16 vCPUs (AMD EPYC).", "Our DFT code, r²SCAN single point with band energies (3 atoms, 7×7×7 k-mesh, bands at 4 k-points): 5 s on 4 vCPUs (AMD EPYC).", "Our DFT code, r²SCAN DFPT Γ-point phonons, permittivity and Born charges with their ground state (3 atoms, 6×6×6 k-mesh, further k-points of its own for the field's response): 13 s on 4 vCPUs (AMD EPYC).", "pydefect, finite-size charge corrections, 251 runs: 2 to 4 s each on 4 vCPUs, summing to 9.2 min.", "Its runs, timed or not, include those on the perfect crystal, and any on an element, but not those behind its hull of competing phases."]}}